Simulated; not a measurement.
{"formula": "Mg2FeRuO6", "space_group": "R3", "property": "refractive index and optical absorption", "method": {"name": "r²SCAN+U by independent particles, moved to HSE06's gap, without excitons, local fields, phonons or spin–orbit coupling", "program": "dft", "known_error": "We have no test on magnets, and in our tests on 54 other crystals with direct gaps over 1.2 eV, it missed the refractive index measured below the gap by 3% on average."}, "notes": ["In a magnet one shift for all transitions is crude, and those within an ion's own shell, which colour many such crystals, are missing.", "The onsets share the error of HSE06's gap. In our tests on 44 magnetic insulators of 3d metals, HSE06 missed the measured gap, mostly an edge of absorption, by 0.7 eV on average, and was usually too wide.", "Coordinates of k are in the reciprocal axes of the conventional cell.", "The remaining notes are on the crystal's structure and ground state.", "r²SCAN+U can choose the wrong magnetic order, or give one to a crystal that really has none."], "caution": "Some of these results are doubtful; see the notes after them.", "structure": {"cell": {"a": 5.091, "c": 13.684}, "sites": [["Mg", "3a", 0, 0, 0], ["Mg", "3a", 0, 0, 0.4977], ["Fe", "3a", 0, 0, 0.2115], ["Ru", "3a", 0, 0, 0.7031], ["O", "9b", 0.0395, 0.3448, 0.772], ["O", "9b", 0.0416, 0.6826, 0.2743]], "relaxed_in": "r²SCAN+U (U = 2.5 eV on Fe)", "starting_structure": "a calculated one from the Alexandria database"}, "values": {"refractive_index_at_long_wavelengths": 2.45, "electronic_permittivity": 6.01, "refractive_index_at_589_nm": 2.7, "birefringence_at_long_wavelengths": 0.013, "birefringence_at_589_nm": 0.002, "abbe_number": null, "onset_of_direct_absorption_at_1_per_μm_eV": 2.76, "onset_above_band_gap_eV": 0.27, "onset_of_direct_absorption_at_10_per_μm_eV": 2.85, "direct_absorption_at_589_nm_per_μm": 0, "efficiency_of_an_ideal_solar_cell_0.5_μm_thick_by_direct_absorption_percent": 7.1}, "ground_state": {"method": "r²SCAN+U", "program": "dft", "energy_above_hull_meV_per_atom": 6, "magnetic_order": "ferrimagnetic"}, "notes_on_the_results": {"notes": ["Every transition is moved up by 0.99 eV, which makes the least direct gap 2.69 eV, as in HSE06. The band gap in HSE06 is 2.49 eV, and without a phonon or the flip of a spin nothing is absorbed between the two.", "The transition across r²SCAN+U's least direct gap, at a point near k = (0, 0, 0.87), is weak: its Kane energy 2|p|²/m is 0.03 eV, as a mean over polarisations (0.05 across c and 0.00 along c). No transition at that point up to 3.0 eV higher has a mean Kane energy of 1 eV.", "Up to 10 eV, the mean ε₂, smoothed, has peaks of 6.8 at 3.4 eV, 6.4 at 4.0 eV, 5.0 at 6.0 eV and 5.4 at 7.4 eV.", "The mean index rises by 0.3167 from 656 to 486 nm, for an Abbe number of 5.4, which doesn't count, since the crystal absorbs at or near those wavelengths.", "Sunlight (AM1.5G) offers 6.3 mA/cm² above the band gap of 2.49 eV, of which a film 500 nm thick on a mirror, with no reflection at its front, absorbs 3.5 by direct transitions. With only the radiative loss of a perfect absorber with that gap, a film's efficiency would be 7.1%.", "HSE06 can hold up moments and open a false gap in a compound of a 4d or 5d metal that is really a metal, as many ruthenates and molybdates are.", "The remaining notes are on the crystal's structure and ground state.", "The crystal has moments on Ru, which has no U, and in our tests on such compounds the gap in r²SCAN+U was typically a third of HSE06's.", "The ground state leaves out spin–orbit coupling, which is strong on Ru, and can change or remove the moments, and with them the order and any gap."]}, "run_times": {"this_property": ["HSE06 single point with band energies (10 atoms, 4×4×4 k-mesh, bands at 2 k-points, spin-polarised): 31 s on 16 vCPUs (AMD EPYC).", "r²SCAN+U single point with independent-particle optics, 2 runs (10 atoms, 432 k-points, spin-polarised): 34 s (1 k-point for the optics, 24 empty bands) and 1.8 min (36 empty bands) on 16 vCPUs (AMD EPYC).", "Together these used 46 vCPU-minutes."]}}